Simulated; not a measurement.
{"series": "The ions of MoO(OH)ₙ, in the gas", "what_changes": "the number of OH ligands, n", "about": "These values are gathered from the members' own records, and the series may have further members that aren't given here. A pair of members is compared in the methods that have both. The methods disagree on it if two put it in opposite orders, each by more than any stated margin, and it's otherwise too close to tell if one is within that margin. Signs are counted likewise. A percentage is null where the mean size is within the margin. Agreement between methods doesn't show that they're right.", "quantities": [{"quantity": "the vertical ionisation energy, in eV", "methods_and_checks": ["Single points in PySCF, in a triple-zeta basis with diffuse functions (quadruple zeta for CCSD(T)), on ωB97X-D3(BJ) structures, with a shared spin–orbit shift and, unless the value is vertical, zero-point energy. A member may never have been made. The check that follows covers only the members that are marked as within it. On 24 measured vertical ionisation energies of transition metals' compounds (d⁰ and d¹⁰ halides and oxides, metallocenes and two carbonyls), ωB97M-V is off by a mean of 0.22 eV (2.3%), which passes the limit of 5% that was set beforehand, as do its trends."], "members": [{"member": "MoO", "note": "In the reference determinant of B2GP-PLYP-D3(BJ), MoO⁺ at the neutral's structure is a mixture of spins (⟨S²⟩ is 4.06, against 3.75 for a pure quartet), which makes B2GP-PLYP-D3(BJ) less sure.", "ωB97M-V": 7.65, "PBE0-D3(BJ)": 7.73, "r²SCAN-D4": 7.72, "B2GP-PLYP-D3(BJ)": 7.6, "CCSD(T)": 7.46}, {"member": "MoO(OH)", "ωB97M-V": 7.99, "PBE0-D3(BJ)": 8.11, "r²SCAN-D4": 8.17, "B2GP-PLYP-D3(BJ)": 7.93, "CCSD(T)": 8.06}, {"member": "MoO(OH)2", "note": "The singlet of MoO(OH)2 lies too close to its triplet to be sure of its spin.", "ωB97M-V": 8.65, "PBE0-D3(BJ)": 8.59, "r²SCAN-D4": 8.3, "B2GP-PLYP-D3(BJ)": 8.34, "CCSD(T)": 8.43}], "agreement": {"margin": 0.05, "all methods": {"on_each_member's_sign": {"agree": 3, "disagree": 0}, "on_each_pair's_order": {"agree": 3, "disagree": 0}}, "PBE0-D3(BJ) against ωB97M-V": {"on_each_member's_sign": {"agree": 3, "disagree": 0}, "on_each_pair's_order": {"agree": 3, "disagree": 0}, "mean_difference": 0.0467, "mean_absolute_difference_as_percent_of_the_mean_size": 1.1, "mean_absolute_difference_in_changes_between_members_as_percent_of_their_mean_size": 18.0}, "r²SCAN-D4 against ωB97M-V": {"on_each_member's_sign": {"agree": 3, "disagree": 0}, "on_each_pair's_order": {"agree": 3, "disagree": 0}, "mean_difference": -0.0333, "mean_absolute_difference_as_percent_of_the_mean_size": 2.5, "mean_absolute_difference_in_changes_between_members_as_percent_of_their_mean_size": 53.0}, "B2GP-PLYP-D3(BJ) against ωB97M-V": {"on_each_member's_sign": {"agree": 3, "disagree": 0}, "on_each_pair's_order": {"agree": 3, "disagree": 0}, "mean_difference": -0.14, "mean_absolute_difference_as_percent_of_the_mean_size": 1.7, "mean_absolute_difference_in_changes_between_members_as_percent_of_their_mean_size": 26.0}, "CCSD(T) against ωB97M-V": {"on_each_member's_sign": {"agree": 3, "disagree": 0}, "on_each_pair's_order": {"agree": 3, "disagree": 0}, "mean_difference": -0.113, "mean_absolute_difference_as_percent_of_the_mean_size": 2.0, "mean_absolute_difference_in_changes_between_members_as_percent_of_their_mean_size": 29.0}}}, {"quantity": "the adiabatic ionisation energy, in eV", "methods_and_checks": ["Single points in PySCF, in a triple-zeta basis with diffuse functions (quadruple zeta for CCSD(T)), on ωB97X-D3(BJ) structures, with a shared spin–orbit shift and, unless the value is vertical, zero-point energy. A member may never have been made. Each ion has the lowest form that any start reached. Other isomers weren't searched for, and may lie lower. The check that follows covers only the members that are marked as within it. On 23 measured adiabatic ionisation energies of transition metals' compounds (small oxides, carbonyls, Cp compounds and three monofluorides), ωB97M-V is off by a mean of 0.22 eV (2.9%), which passes the limit of 5% that was set beforehand, as do its trends."], "members": [{"member": "MoO", "note": "It's within the check. The methods disagree on the spin of MoO⁺: the doublet is lower in ωB97M-V, by up to 0.10 eV. The relaxed MoO⁺ is taken as the quartet in every method.", "ωB97M-V": 7.53, "PBE0-D3(BJ)": 7.63, "r²SCAN-D4": 7.67, "B2GP-PLYP-D3(BJ)": 7.39, "CCSD(T)": 7.41}, {"member": "MoO(OH)", "ωB97M-V": 7.86, "PBE0-D3(BJ)": 7.98, "r²SCAN-D4": 8.07, "B2GP-PLYP-D3(BJ)": 7.86, "CCSD(T)": 8.0}, {"member": "MoO(OH)2", "note": "The singlet of MoO(OH)2 lies too close to its triplet to be sure of its spin.", "ωB97M-V": 8.0, "PBE0-D3(BJ)": 7.95, "r²SCAN-D4": 7.76, "B2GP-PLYP-D3(BJ)": 7.76, "CCSD(T)": 7.9}], "agreement": {"margin": 0.05, "all methods": {"on_each_member's_sign": {"agree": 3, "disagree": 0}, "on_each_pair's_order": {"agree": 2, "disagree": 1}}, "PBE0-D3(BJ) against ωB97M-V": {"on_each_member's_sign": {"agree": 3, "disagree": 0}, "on_each_pair's_order": {"agree": 2, "disagree": 0, "too_close_to_tell": 1}, "mean_difference": 0.0567, "mean_absolute_difference_as_percent_of_the_mean_size": 1.2, "mean_absolute_difference_in_changes_between_members_as_percent_of_their_mean_size": 36.2}, "r²SCAN-D4 against ωB97M-V": {"on_each_member's_sign": {"agree": 3, "disagree": 0}, "on_each_pair's_order": {"agree": 2, "disagree": 1}, "mean_difference": 0.0367, "mean_absolute_difference_as_percent_of_the_mean_size": 2.5, "mean_absolute_difference_in_changes_between_members_as_percent_of_their_mean_size": 95.7}, "B2GP-PLYP-D3(BJ) against ωB97M-V": {"on_each_member's_sign": {"agree": 3, "disagree": 0}, "on_each_pair's_order": {"agree": 2, "disagree": 1}, "mean_difference": -0.127, "mean_absolute_difference_as_percent_of_the_mean_size": 1.6, "mean_absolute_difference_in_changes_between_members_as_percent_of_their_mean_size": 51.1}, "CCSD(T) against ωB97M-V": {"on_each_member's_sign": {"agree": 3, "disagree": 0}, "on_each_pair's_order": {"agree": 2, "disagree": 1}, "mean_difference": -0.0267, "mean_absolute_difference_as_percent_of_the_mean_size": 1.5, "mean_absolute_difference_in_changes_between_members_as_percent_of_their_mean_size": 55.3}}}, {"quantity": "the adiabatic electron affinity, in eV", "methods_and_checks": ["Single points in PySCF, in a triple-zeta basis with diffuse functions (quadruple zeta for CCSD(T)), on ωB97X-D3(BJ) structures, with a shared spin–orbit shift and, unless the value is vertical, zero-point energy. A member may never have been made. Each ion has the lowest form that any start reached. Other isomers weren't searched for, and may lie lower. The check that follows covers only the members that are marked as within it. On 36 measured adiabatic electron affinities of transition metals' compounds (mostly oxides and carbonyls, with only two halides), ωB97M-V is off by a mean of 0.20 eV (9.8%), which passes the limit of 12% that was set beforehand, as do its trends."], "members": [{"member": "MoO", "note": "It's within the check. The methods disagree on the spin of MoO⁻: the sextet is lower in PBE0-D3(BJ) and r²SCAN-D4, by up to 0.23 eV. The relaxed MoO⁻ is taken as the quartet in every method.", "ωB97M-V": 1.18, "PBE0-D3(BJ)": 0.92, "r²SCAN-D4": 0.88, "B2GP-PLYP-D3(BJ)": 1.05, "CCSD(T)": 1.24}, {"member": "MoO(OH)", "ωB97M-V": 1.07, "PBE0-D3(BJ)": 0.82, "r²SCAN-D4": 0.77, "B2GP-PLYP-D3(BJ)": 0.97, "CCSD(T)": 1.06}, {"member": "MoO(OH)2", "note": "The singlet of MoO(OH)2 lies too close to its triplet to be sure of its spin.", "ωB97M-V": 1.28, "PBE0-D3(BJ)": 1.14, "r²SCAN-D4": 1.15, "B2GP-PLYP-D3(BJ)": 1.26, "CCSD(T)": 1.37}], "agreement": {"margin": 0.05, "all methods": {"on_each_member's_sign": {"agree": 3, "disagree": 0}, "on_each_pair's_order": {"agree": 3, "disagree": 0}}, "PBE0-D3(BJ) against ωB97M-V": {"on_each_member's_sign": {"agree": 3, "disagree": 0}, "on_each_pair's_order": {"agree": 3, "disagree": 0}, "mean_difference": -0.217, "mean_absolute_difference_as_percent_of_the_mean_size": 18.4, "mean_absolute_difference_in_changes_between_members_as_percent_of_their_mean_size": 57.1}, "r²SCAN-D4 against ωB97M-V": {"on_each_member's_sign": {"agree": 3, "disagree": 0}, "on_each_pair's_order": {"agree": 3, "disagree": 0}, "mean_difference": -0.243, "mean_absolute_difference_as_percent_of_the_mean_size": 20.7, "mean_absolute_difference_in_changes_between_members_as_percent_of_their_mean_size": 81.0}, "B2GP-PLYP-D3(BJ) against ωB97M-V": {"on_each_member's_sign": {"agree": 3, "disagree": 0}, "on_each_pair's_order": {"agree": 3, "disagree": 0}, "mean_difference": -0.0833, "mean_absolute_difference_as_percent_of_the_mean_size": 7.1, "mean_absolute_difference_in_changes_between_members_as_percent_of_their_mean_size": 52.4}, "CCSD(T) against ωB97M-V": {"on_each_member's_sign": {"agree": 3, "disagree": 0}, "on_each_pair's_order": {"agree": 3, "disagree": 0}, "mean_difference": 0.0467, "mean_absolute_difference_as_percent_of_the_mean_size": 4.5, "mean_absolute_difference_in_changes_between_members_as_percent_of_their_mean_size": 47.6}}}, {"quantity": "the peak of the total cross section for ionisation by electrons, in Å²", "methods_and_checks": ["The binary-encounter-Bethe (BEB) model, on PySCF's Hartree–Fock orbitals with its threshold moved to DFT's ionisation energy, or on G₀W₀'s levels from ωB97X-D3(BJ). Both have core potentials beyond Ne. On 1 measured peak cross section of a transition metal's compound, BEB on Hartree–Fock's levels is off by 0.30 Å² (2.0%), but that is too few to judge."], "members": [{"member": "MoO", "BEB on Hartree–Fock's levels": 6.78, "BEB on G₀W₀'s levels": 7.77}, {"member": "MoO(OH)", "BEB on Hartree–Fock's levels": 7.59, "BEB on G₀W₀'s levels": 9.04}, {"member": "MoO(OH)2", "note": "The singlet of MoO(OH)2 lies too close to its triplet to be sure of its spin.", "BEB on Hartree–Fock's levels": 8.95, "BEB on G₀W₀'s levels": 10.8}], "agreement": {"BEB on G₀W₀'s levels against BEB on Hartree–Fock's levels": {"on_each_member's_sign": {"agree": 3, "disagree": 0}, "on_each_pair's_order": {"agree": 3, "disagree": 0}, "mean_difference": 1.43, "mean_absolute_difference_as_percent_of_the_mean_size": 18.4, "mean_absolute_difference_in_changes_between_members_as_percent_of_their_mean_size": 39.6}}}, {"quantity": "the mean static electronic polarisability, in Å³", "methods_and_checks": ["ωB97M-V without its VV10 term, in PySCF, with all electrons in x2c-TZVPPall and diffuse functions. The polarisability is the electronic part alone, from the dipole in small static fields. The check that follows covers only the members that are marked as within it. On 16 measured polarisabilities (of hydrides, halides, three metallocenes and OsO4), ωB97M-V is off by a mean of 0.31 Å³ (3.6%), which passes the limit of 6% that was set beforehand, as do its trends."], "members": [{"member": "MoO", "ωB97M-V": 10.3}, {"member": "MoO(OH)", "ωB97M-V": 8.01}, {"member": "MoO(OH)2", "note": "The singlet of MoO(OH)2 lies too close to its triplet to be sure of its spin.", "ωB97M-V": 7.58}]}]}